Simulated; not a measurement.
{"formula": "Cd2Sn2SbP3", "space_group": "C2", "property": "point defect", "of": {"defect": "Ni on Sn's site"}, "method": {"name": "HSE06 supercell at one k-point, with the atoms held where r²SCAN+rVV10 left them after a search in PBEsol, and corrected for its size", "program": "VASP 6.6.1, with our DFT code for the band gap and the permittivities, and pydefect 0.10.1 for the correction", "known_error": "Twelve levels of V to Ni in five semiconductors, none an oxide or halide, lay 0.2 eV too near the valence band on average and up to 0.75."}, "notes": ["Only the nearest neighbours are listed, so longer bonds may be left out."], "caution": "Some of these results are doubtful; see the notes after them.", "values": {"host_band_gap_eV": 0.8, "stable_charges": [0, -1, -2], "transition_levels": [{"charges": "0/-1", "above_valence_band_eV": null, "below_conduction_band_eV": null}, {"charges": "-1/-2", "above_valence_band_eV": 0.53, "below_conduction_band_eV": 0.27}]}, "structure": {"cell": {"a": 13.273, "b": 6.029, "c": 6.097, "beta": 116.65}, "sites": [["Cd", "4c", 0.1358, 0, 0.8632], ["Sn", "4c", 0.1286, 0.5332, 0.3909], ["Sb", "2a", 0, 0.2603, 0], ["P", "2b", 0, 0.7672, 0.5], ["P", "4c", 0.2505, 0.2739, 0.7393]], "relaxed_in": "r²SCAN+rVV10", "starting_structure": "a calculated one from the Open Quantum Materials Database"}, "ground_state": {"method": "r²SCAN+rVV10", "program": "our DFT code", "energy_above_hull_meV_per_atom": 25, "magnetic_order": "none"}, "notes_on_the_results": {"notes": ["Charges from +2 to −4 were calculated, in a supercell of 48 atoms whose images lie 11.3 Å apart. There, at one mean-value k-point, away from Γ, VASP relaxed 33 defect structures with PBEsol, and then, with r²SCAN+rVV10, the best at each charge that the defect held. A relaxation stops, often at its first step in the second functional, once it is predicted to gain under 4 meV more in the first or 8 meV in the second, and that gain is counted. One that runs out of steps may have up to 50 meV left. The size correction (after Kumagai and Oba) uses a static permittivity of 13.3 to 14.7 by axis, from our DFT code's perturbation theory with r²SCAN. That functional gives this crystal a direct gap of only 0.48 eV, so the permittivity is a rough one, from a coarse k-mesh that avoids the points of high symmetry.", "VASP then ran HSE06 on five of the defect's structures and on the perfect cell, with the atoms held. Those are the states that were stable in r²SCAN or might become so, with any other spin that lay lowest in PBEsol but that neither of the two could hold, and the hybrid hasn't tested any other charge. The valence-band top is the perfect cell's highest level, moved by r²SCAN's step from its k-point to the true top, and the gap of 0.8 eV is HSE06's by our DFT code. These values leave out spin–orbit coupling, which narrows the ground state's gap by 0.05 eV.", "A carrier is widely spread in the hybrid. In so small a cell its exchange with itself and the size correction then make its level too deep, so that isn't settled. In our tests such acceptors came out 0.15 to 0.35 eV deeper than measured.", "As the Fermi level rises through the gap, the defect's charge goes from 0 to −1, then −2. (0/−1) isn't settled, and came out 0.38 eV above the valence-band top and 0.42 eV below the conduction-band bottom. (−1/−2) lies 0.53 eV above the valence-band top and 0.27 eV below the conduction-band bottom. No positive state was found to be stable in the gap (though the crossing (+1/0) lies only 0.01 eV inside the valence band).", "Counting from the valence-band top, the study from r²SCAN+rVV10's energies, in the same gap, has (0/−1) at 0.34 eV.", "At a charge of −2, with two unpaired electrons and 78% of the atoms' spin on one Ni, it has 3 P at 2.26 Å and 1 Sb at 2.55 Å, where Sn had 3 P at 2.54 Å and 1 Sb at 2.77 Å. At a charge of −1, with three unpaired electrons and 58% of the atoms' spin on one Ni, it has 3 P at 2.22 Å and 1 Sb at 2.52 Å, where Sn had 3 P at 2.54 Å and 1 Sb at 2.77 Å. At a charge of 0, with two unpaired electrons and 62% of the atoms' spin on one Ni, it has 3 P at 2.18 to 2.22 Å and 1 Sb at 2.49 Å, where Sn had 3 P at 2.54 Å and 1 Sb at 2.77 Å.", "At a charge of 0 a carrier has a wide orbital, which in so small a cell gains up to 0.10 eV too much by exchange with itself, so it may be bound that much less.", "Where Ni has a partly filled d or f shell, its levels are less sure, since its structures and spins come from semilocal functionals, and a hybrid too can misplace such a shell. That near the conduction-band bottom, and at so high a charge, (−1/−2) may not lie in the gap at all, given the error of the correction for the cell's size.", "The remaining notes are on the crystal's structure and ground state.", "In r²SCAN+rVV10, a gap as narrow as this crystal's is often half the real one, or less."]}, "run_times": {"this_property": ["Our DFT code, r²SCAN single point, 2 runs (8 atoms): 21 s (50 k-points) and 29 s (200 k-points) on 4 vCPUs.", "Our DFT code, r²SCAN single point with band energies, 2 runs (8 atoms, 120 k-points): 11 s (bands at 5 k-points) and 71 s (bands at 180 k-points) on 4 vCPUs.", "Our DFT code, HSE06 single point with band energies (8 atoms, 75 k-points, bands at 1 k-point): 83 s on 16 vCPUs (AMD EPYC).", "Our DFT code, r²SCAN single point with band energies (8 atoms, 5×5×5 k-mesh, bands at 4 k-points): 10 s on 4 vCPUs (AMD EPYC 9R45).", "Our DFT code, r²SCAN DFPT permittivity and Born charges with their ground state (8 atoms, 48 k-points): 8.2 min on 4 vCPUs (Intel Xeon Platinum 8488C).", "Our DFT code, r²SCAN DFPT Γ-point phonons with their ground state (8 atoms, 48 k-points): 40 min on 4 vCPUs (Intel Xeon 6975P-C).", "pydefect, finite-size charge corrections, 39 runs: 2 to 3 s each on 4 vCPUs (AMD EPYC), summing to 80 s.", "Its runs, timed or not, include those on the perfect crystal, and the semilocal search for the defect's structures."]}}